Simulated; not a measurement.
{"material": "amorphous SiO₂/largely crystalline HfO₂ with an oxide layer of 75% Li and 25% Sr", "family": "dipole layers between amorphous silica and largely crystalline hafnia", "design": {"dopant": "Sr", "codopant": "Li", "share": 75}, "added_cations_1e14_per_cm2": {"Li": 5.44, "Sr": 1.81}, "method": "Learned potentials made this structure. NEP89 quenched the two films, and PET-MAD relaxed them, and then, with every mass set to 25 u, melted the middle of the stack at 5000 K, held it at 3200 K for 4.5 ps, cooled it to 1400 K in 9 ps and then to 100 K, and relaxed it. r²SCAN at 500 eV (PAW, Γ point, dipole correction) then relaxed it for up to 12 steps, towards 0.12 eV/Å. Atoms tagged 0 stayed where the potentials put them, and those tagged 2 moved as one body. The undoped stacks' and crystalline oxides' values were calculated beforehand in the DFT code, with the same PAW files. A threshold shift is the vacuum step of a blank, which is the same stack with a layer of HfO₂, less this stack's.", "check_against_measurements": "This method missed its check: for six elements, differences between mean shifts were 0.32 V off, where 0.25 was allowed and predicting no change gives 0.44. That supports a large change's direction, and not its size. The other quantities are unchecked. No measured shift was compared for Li. Measured with Sr alone, in other stacks: the most negative of five caps of unknown dose (Kirsch et al., Applied Physics Letters, 2008), whose shifts were 0.25 to 0.6 V in size (Sivasubramani et al., VLSI Symposium 2007).", "limits": "There is no silicon channel, gate metal or fixed charge, and the layer was put at the interface by hand. The potentials have no explicit long-range electrostatics. PET-MAD's energies favour large dipoles more than r²SCAN's do, so it probably exaggerates differences between layers. The slab's free faces can set its gap. The melt's height is fixed by an assumed volume for each oxide, which the added thickness mostly repeats.", "note": "This is one small glass. Its step scatters from glass to glass by 0.6 to 1.2 V, depending on the layer, so only the mean of many is a prediction. A state's shares are as the DFT code divides it among the atoms, and another division would give other shares.", "zero_of_the_shifts": "The blank only adds HfO₂ to HfO₂, which should shift nothing, yet its vacuum step lies 0.26 ± 0.05 V from that of the stack with no layer, for an unknown cause. So the zero of these shifts is unsure by about that much, and those from the blank were mostly more negative than the measured ones.", "threshold_shift_of_all_cells_V": {"mean": -1.035, "standard_error": 0.076, "cells": 128, "mean_from_the_stack_with_no_layer": -0.77}, "r2SCAN": {"vacuum_step_hafnia_less_silica_eV": -0.662, "slab_gap_eV": 4.017, "highest_filled_state_shares": {"O": 0.94, "Si": 0.01, "Hf": 0.04, "Sr": 0.0, "Li": 0.01}, "lowest_empty_state_shares": {"O": 0.45, "Si": 0.0, "Hf": 0.55, "Sr": 0.0, "Li": 0.0}, "threshold_shift_V": -1.163, "largest_force_left_eV_per_angstrom": 0.063, "dopants": {"Li": {"effective_coordination_number": 3.04, "oxygen_bond_angstrom": 1.932, "share_of_its_oxygens_on_Si": 0.61, "share_of_its_oxygens_on_Hf": 0.78}, "Sr": {"effective_coordination_number": 5.99, "oxygen_bond_angstrom": 2.589, "share_of_its_oxygens_on_Si": 0.33, "share_of_its_oxygens_on_Hf": 0.92}}, "Si_O_Si_bridges": 41, "oxygens_on_one_Si": 14, "O_O_bonds": 0}, "structure_from_the_learned_potentials": {"cell_angstrom": [10.5, 10.5, 28.0], "elements": "O Si O O O O O O Si Si O O O Si O O O Si O O Si O O O Si Si O Si Si Si Si O O O O O O Si Si O Si O Si O O O O O Si Si O O O Si O O O Si O O Si O Si O O Si Si O O O O O Hf O O O Hf O O O O O O O O O Hf O Hf O O O O O O O Hf O O O O O Hf O Hf O O O Hf O Hf Hf Hf O O O Hf O Hf Hf O O O Hf Hf O Hf O Hf O O Hf O O O Hf O Hf Hf Hf O Hf O O Sr Li Li Li O Li O O O Li O Li Sr", "tags": "1100001100011111010100011011000110001000100101011100010010010101011010002121112222112222121221221112211112122222121211112112212221221111121221111111111111111", "positions_angstrom": [[9.098, 2.818, 12.006], [0.753, 1.211, 9.36], [7.84, 9.416, 5.755], [8.157, 5.403, 7.544], [1.144, 0.239, 6.002], [3.814, 4.537, 5.742], [6.27, 8.767, 10.337], [6.531, 0.976, 9.864], [5.002, 1.686, 6.277], [2.759, 5.348, 6.705], [5.724, 2.92, 5.532], [0.411, 2.534, 10.159], [4.206, 10.265, 9.872], [3.162, 0.344, 11.004], [7.882, 6.812, 10.747], [8.671, 8.39, 12.706], [7.448, 3.324, 9.053], [10.114, 3.612, 11.091], [1.737, 1.59, 8.124], [6.867, 0.256, 12.746], [8.158, 5.497, 5.917], [0.932, 2.723, 5.804], [3.029, 6.828, 6.124], [9.409, 4.656, 9.989], [0.972, 5.941, 12.521], [9.995, 9.21, 8.807], [10.475, 6.828, 11.579], [0.933, 1.968, 15.719], [6.322, 9.556, 6.321], [4.019, 7.942, 6.739], [8.679, 4.283, 8.595], [5.43, 6.044, 10.061], [0.723, 4.421, 11.979], [1.177, 5.092, 6.604], [6.14, 9.698, 7.939], [0.122, 8.522, 5.759], [10.473, 7.015, 16.644], [4.744, 5.787, 8.601], [5.435, 4.437, 5.986], [9.903, 0.354, 8.857], [6.312, 7.199, 10.84], [5.652, 0.36, 5.661], [0.051, 3.935, 6.382], [3.578, 1.822, 11.476], [9.838, 3.474, 7.776], [5.015, 3.318, 9.988], [8.956, 8.503, 7.795], [1.672, 0.275, 10.361], [6.412, 1.674, 13.412], [6.113, 2.435, 9.161], [4.578, 7.365, 8.176], [5.369, 8.294, 5.907], [9.338, 4.465, 5.428], [9.146, 7.654, 11.349], [8.583, 6.984, 5.517], [2.973, 9.179, 6.648], [10.431, 0.744, 15.494], [1.333, 9.26, 6.606], [5.412, 1.902, 7.823], [2.436, 1.857, 14.964], [9.041, 8.372, 6.173], [5.824, 7.306, 12.381], [1.845, 1.586, 6.504], [0.393, 6.167, 14.04], [5.596, 4.886, 7.548], [4.652, 3.035, 11.569], [5.772, 10.041, 9.476], [3.397, 1.702, 6.095], [2.434, 6.544, 12.35], [3.217, 5.222, 8.288], [0.969, 8.95, 8.162], [6.674, 5.241, 5.287], [6.415, 7.642, 22.286], [4.12, 0.108, 16.535], [10.371, 5.904, 22.66], [1.06, 4.868, 17.883], [3.473, 0.049, 14.414], [9.461, 2.809, 18.968], [2.313, 9.4, 22.707], [5.118, 9.391, 22.656], [2.631, 4.144, 20.883], [10.412, 4.156, 20.696], [1.039, 9.206, 18.017], [7.04, 0.942, 16.727], [2.314, 5.894, 22.701], [7.887, 0.646, 20.895], [6.413, 0.643, 22.283], [7.559, 9.396, 22.713], [8.085, 4.376, 18.442], [10.418, 0.647, 20.699], [5.775, 4.235, 14.841], [10.363, 2.407, 22.65], [2.637, 0.645, 20.892], [1.252, 2.034, 17.367], [5.168, 7.637, 20.698], [7.89, 7.65, 20.902], [6.129, 9.78, 16.376], [6.562, 3.08, 18.362], [9.641, 8.768, 10.286], [5.161, 4.142, 20.69], [2.307, 2.399, 22.702], [6.142, 2.585, 12.087], [6.786, 8.885, 13.399], [7.548, 2.209, 14.392], [3.955, 3.635, 14.723], [10.42, 7.661, 20.707], [4.048, 4.084, 12.613], [7.884, 4.151, 20.89], [3.752, 5.894, 21.173], [7.554, 2.396, 22.701], [9.002, 5.9, 21.186], [1.164, 4.148, 22.28], [4.826, 4.104, 18.542], [5.167, 0.638, 20.695], [9.027, 8.992, 18.946], [5.116, 5.887, 22.652], [4.932, 7.396, 18.525], [2.155, 9.35, 15.197], [10.407, 7.677, 18.543], [0.833, 5.285, 15.812], [5.112, 2.395, 22.649], [2.698, 5.015, 15.329], [7.607, 8.97, 15.181], [1.169, 7.65, 22.29], [1.164, 0.648, 22.284], [3.762, 5.775, 19.086], [3.753, 9.395, 21.178], [7.559, 5.893, 22.711], [8.997, 2.4, 21.176], [6.437, 8.554, 17.863], [10.369, 9.408, 22.671], [3.748, 2.396, 21.172], [5.137, 9.364, 14.504], [9.04, 6.079, 19.08], [3.801, 9.089, 19.007], [1.146, 3.342, 18.943], [8.226, 4.085, 16.548], [6.409, 4.144, 22.278], [2.832, 9.162, 17.186], [9.006, 9.4, 21.19], [2.638, 7.647, 20.895], [6.666, 2.928, 16.122], [4.552, 3.174, 16.722], [3.272, 2.759, 19.052], [9.454, 0.618, 17.837], [7.896, 1.592, 11.293], [4.162, 6.013, 12.624], [2.482, 8.266, 11.973], [6.298, 5.687, 18.43], [3.44, 1.765, 17.398], [3.884, 7.568, 16.86], [0.274, 3.402, 15.276], [3.151, 9.976, 12.386], [9.26, 2.858, 13.898], [4.973, 1.637, 14.213], [7.677, 7.644, 18.93], [10.193, 8.726, 14.838]]}, "structure_after_r2SCAN": {"cell_angstrom": [10.5, 10.5, 28.0], "elements": "O Si O O O O O O Si Si O O O Si O O O Si O O Si O O O Si Si O Si Si Si Si O O O O O O Si Si O Si O Si O O O O O Si Si O O O Si O O O Si O O Si O Si O O Si Si O O O O O Hf O O O Hf O O O O O O O O O Hf O Hf O O O O O O O Hf O O O O O Hf O Hf O O O Hf O Hf Hf Hf O O O Hf O Hf Hf O O O Hf Hf O Hf O Hf O O Hf O O O Hf O Hf Hf Hf O Hf O O Sr Li Li Li O Li O O O Li O Li Sr", "tags": "1100001100011111010100011011000110001000100101011100010010010101011010002121112222112222121221221112211112122222121211112112212221221111121221111111111111111", "positions_angstrom": [[9.031, 2.73, 11.966], [0.766, 1.179, 9.359], [7.84, 9.416, 5.755], [8.157, 5.403, 7.544], [1.144, 0.239, 6.002], [3.814, 4.537, 5.742], [6.31, 8.683, 10.31], [6.541, 0.923, 9.852], [5.002, 1.686, 6.277], [2.759, 5.348, 6.705], [5.724, 2.92, 5.532], [0.417, 2.486, 10.17], [4.215, 10.147, 9.874], [3.137, 0.19, 10.99], [7.95, 6.751, 10.704], [8.653, 8.288, 12.705], [7.448, 3.324, 9.053], [10.07, 3.535, 11.084], [1.737, 1.59, 8.124], [6.732, 0.007, 12.703], [8.158, 5.497, 5.917], [0.932, 2.723, 5.804], [3.029, 6.828, 6.124], [9.411, 4.618, 9.996], [0.95, 5.801, 12.583], [9.995, 9.21, 8.807], [10.551, 6.821, 11.652], [0.76, 1.578, 15.674], [6.322, 9.556, 6.321], [4.019, 7.942, 6.739], [8.679, 4.283, 8.595], [5.473, 5.99, 10.03], [0.68, 4.325, 11.969], [1.177, 5.092, 6.604], [6.14, 9.698, 7.939], [0.122, 8.522, 5.759], [10.22, 6.544, 16.646], [4.744, 5.787, 8.601], [5.435, 4.437, 5.986], [9.903, 0.354, 8.857], [6.374, 7.117, 10.813], [5.652, 0.36, 5.661], [0.051, 3.935, 6.382], [3.551, 1.665, 11.457], [9.838, 3.474, 7.776], [5.025, 3.235, 10.033], [8.956, 8.503, 7.795], [1.662, 0.19, 10.316], [6.282, 1.398, 13.408], [6.129, 2.397, 9.17], [4.578, 7.365, 8.176], [5.369, 8.294, 5.907], [9.338, 4.465, 5.428], [9.194, 7.599, 11.349], [8.583, 6.984, 5.517], [2.973, 9.179, 6.648], [10.29, 0.334, 15.447], [1.333, 9.26, 6.606], [5.412, 1.902, 7.823], [2.273, 1.498, 14.934], [9.041, 8.372, 6.173], [5.863, 7.132, 12.347], [1.845, 1.586, 6.504], [0.288, 5.901, 14.075], [5.596, 4.886, 7.548], [4.615, 2.876, 11.584], [5.787, 9.976, 9.489], [3.397, 1.702, 6.095], [2.434, 6.362, 12.497], [3.217, 5.222, 8.288], [0.969, 8.95, 8.162], [6.674, 5.241, 5.287], [6.184, 7.16, 22.26], [3.954, -0.287, 16.528], [10.14, 5.421, 22.634], [0.831, 4.417, 17.873], [3.354, -0.281, 14.418], [9.248, 2.332, 18.936], [2.082, 8.917, 22.681], [4.887, 8.909, 22.63], [2.4, 3.662, 20.857], [10.181, 3.673, 20.67], [0.804, 8.748, 17.879], [6.866, 0.538, 16.722], [2.082, 5.412, 22.675], [7.656, 0.163, 20.87], [6.182, 0.16, 22.257], [7.328, 8.914, 22.687], [7.889, 3.918, 18.436], [10.187, 0.164, 20.674], [5.609, 3.924, 14.907], [10.132, 1.924, 22.624], [2.406, 0.162, 20.866], [1.063, 1.631, 17.32], [4.937, 7.154, 20.672], [7.659, 7.167, 20.876], [5.965, 9.378, 16.397], [6.356, 2.645, 18.335], [9.681, 8.72, 10.283], [4.93, 3.659, 20.664], [2.076, 1.916, 22.676], [6.077, 2.383, 12.132], [6.752, 8.662, 13.432], [7.429, 1.893, 14.396], [3.799, 3.321, 14.719], [10.189, 7.178, 20.681], [3.985, 3.896, 12.638], [7.653, 3.668, 20.864], [3.52, 5.411, 21.147], [7.323, 1.914, 22.676], [8.771, 5.417, 21.16], [0.933, 3.666, 22.254], [4.61, 3.648, 18.525], [4.936, 0.156, 20.669], [8.816, 8.527, 18.915], [4.885, 5.405, 22.626], [4.707, 6.935, 18.495], [2.053, 8.966, 15.119], [10.199, 7.226, 18.53], [0.628, 4.878, 15.808], [4.881, 1.912, 22.623], [2.502, 4.63, 15.378], [7.506, 8.643, 15.231], [0.938, 7.167, 22.264], [0.933, 0.166, 22.258], [3.533, 5.311, 19.056], [3.522, 8.913, 21.152], [7.328, 5.41, 22.685], [8.766, 1.917, 21.15], [6.213, 8.098, 17.85], [10.138, 8.925, 22.645], [3.517, 1.913, 21.146], [5.05, 9.073, 14.481], [8.83, 5.624, 19.06], [3.559, 8.627, 18.979], [0.931, 2.894, 18.926], [8.06, 3.67, 16.549], [6.178, 3.661, 22.252], [2.649, 8.754, 17.149], [8.775, 8.917, 21.164], [2.407, 7.165, 20.869], [6.483, 2.533, 16.123], [4.35, 2.753, 16.692], [3.063, 2.296, 19.022], [9.269, 0.162, 17.784], [7.847, 1.458, 11.33], [4.176, 5.823, 12.678], [2.377, 8.072, 12.027], [6.08, 5.236, 18.416], [3.223, 1.362, 17.351], [3.653, 7.138, 16.832], [0.087, 3.008, 15.223], [3.079, 9.784, 12.344], [9.093, 2.648, 13.866], [4.843, 1.348, 14.205], [7.463, 7.151, 18.886], [10.097, 8.356, 14.901]]}, "run_times": ["melt and quench of 2 cells with the learned potential PET-MAD, 64 runs (157 atoms): 3,216 to 5,076 s each on 4 vCPUs (AMD EPYC).", "r²SCAN relaxation, 128 runs (157 atoms): 80 to 782 s each on 16 vCPUs (AMD EPYC, Intel Xeon).", "HSE06 single point, 4 runs (157 atoms): 375 to 654 s each on 16 vCPUs (AMD EPYC)."]}